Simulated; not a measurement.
{"formula": "Ba2PtZn3Ge4", "space_group": "P-4m2", "property": "optical response and colour of a metal", "method": {"name": "r²SCAN", "program": "dft", "known_error": "In our tests on 21 metals, its reflectance near 633 nm missed the measured one by 4 percentage points in the median, but by 19 to 28 in copper, TiN and AuAl₂, and in an earlier test by 38 in VN."}, "notes": ["The spectrum is that of independent particles, without local fields or spin–orbit coupling. The free electrons' damping isn't calculated, but taken as 0.1 eV. The transitions between bands are smeared by 0.1 eV, and their lifetimes, which would smooth peaks and dips, are left out.", "A reflectance is a flat surface's at normal incidence, and the colour is that of its mirror reflection in daylight. They and ε are means over polarisations. The film is free-standing and has that mean ε, and the sunlight is AM1.5G. The sphere is far smaller than the wavelength, and a value for a range is a mean over photon energy. The dip is the lowest clear local minimum from 390 to 750 nm, and its place is only rough.", "The lowest plasmon is taken as the first energy at which ε₁ rises through zero with an ε₂ under 2, or under 5 if that zero is sharp. The strongest peak of energy loss can lie far higher. Over 8 eV ε₁ often grazes zero, so the plasmon can be many eV wide, and another zero could have counted. Its energy hasn't been tested against measurement."], "structure": {"cell": {"a": 4.507, "c": 10.579}, "sites": [["Ba", "2g", 0, 0.5, 0.2485], ["Pt", "1a", 0, 0, 0], ["Zn", "1b", 0.5, 0.5, 0], ["Zn", "2g", 0, 0.5, 0.6285], ["Ge", "1c", 0.5, 0.5, 0.5], ["Ge", "1d", 0, 0, 0.5], ["Ge", "2g", 0, 0.5, 0.8802]], "relaxed_in": "r²SCAN", "starting_structure": "a calculated one from the Alexandria database"}, "values": {"unscreened_plasma_energy_of_free_electrons_eV": 4.43, "least_unscreened_plasma_energy_over_polarisations_eV": 2.68, "polarisation_of_plasmon_and_onset": "across c", "lowest_plasmon_eV": 12.35, "interband_onset_eV": null, "reflectance_percent": {"450 nm": 55, "550 nm": 49, "633 nm": 46, "650 nm": 46}, "permittivity_at_633_nm": {"ε1": 2.9, "ε2": 13}, "dip_in_reflectance": {"wavelength_nm": 650, "reflectance_percent": 46}, "interband_ε2": {"0.5 eV": 74, "0.75 eV": 54, "1 eV": 41, "1.25 eV": 16, "1.5 eV": 11, "2 eV": 13, "3 eV": 11, "5 eV": 7.6}, "colour_CIELAB": {"L*": 76, "a*": -3, "b*": -5, "C*": 6}, "sunlight_absorbed_by_an_opaque_piece_percent": 39, "daylight_through_a_10_nm_film_percent": 27, "width_of_hyperbolic_range_eV": 0.0, "absorption_of_a_small_sphere_in_water_um2_per_um3": {"400 to 700 nm": 17, "700 to 1350 nm": 7.1}, "mean_interband_ε2_from_800_to_2500_nm": 37}, "ground_state": {"method": "r²SCAN", "program": "dft", "energy_above_hull_meV_per_atom": 73, "magnetic_order": "none"}, "notes_on_the_results": {"notes": ["The free electrons' plasma energy is 4.43 eV (5.1 across c and 2.7 along c). The plasmon is given for light polarised across c, where the crystal conducts best. That polarisation's ε₁ first rises through zero at 2.02 eV, but with an ε₂ of 14 that is too damped to count as a plasmon. The lowest zero that is sharp, or has little loss, is the plasmon at 12.35 eV.", "Up to 8 eV, the mean ε₂ of the transitions between bands has a local peak of 19 at 2.4 eV. For light polarised across c, the ε₂ of the transitions between bands is already over 1 at 0.3 eV, the lowest energy that is looked at, so no onset is given. A clear window, in which it stays under 1 just above the plasmon, is looked for only where the plasmon lies under 5 eV.", "At 633 nm, by axis, ε is −0.76 + 13i across c and 10 + 14i along c. Depending on the polarisation, it reflects 47% across c and 42% along c, a contrast of 5 points.", "The absorption of a small sphere of it in water has no strong, clear peak between 0.5 and 5 eV, but rises to 70 μm² per μm³ by 5 eV. The sphere's plasmon needs ε₁ near −3.5 and a small ε₂.", "From 3.56 eV to 4.69 eV, ε₁ is negative for one polarisation and positive for another, and that is the widest of several such stretches. But to count as hyperbolic it has to be larger in size than ε₂ in both, and no such range is 0.05 eV wide. Within that stretch it comes nearest at 4.16 eV, where ε is −3.3 + 8.7i across c and 3.7 + 9.7i along c."]}, "run_times": {"this_property": ["r²SCAN single point with independent-particle optics (10 atoms, 294 k-points, 147-point k-mesh for the optics, 143 bands, k·p interpolation between the k-points): 1.8 min on 4 vCPUs (AMD EPYC)."]}}